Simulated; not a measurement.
{"formula": "Ba4Zr3O10", "space_group": "I4/mmm", "property": "surface energy and band edges", "of": {"face": "(1 0 0)", "termination": "Ba4Zr3O10, with Ba4Zr3O10 at 2.10 Å beneath it as cut"}, "method": {"name": "r²SCAN on a slab, with HSE06 for the band edges that are marked so", "program": "dft", "known_error": "In our tests on ten faces, ionisation energies were on average 0.4 eV off in HSE06 and 0.8 in r²SCAN, and up to 1.1 and 1.7 too low (MgO), and seven faces' affinities 0.3 and 0.4 eV off on average, and up to 0.9 and 1.2; the surface energy is untested."}, "notes": ["The band edges are the crystal's own, and leave out the face's states in the gap.", "The cut breaks 22.0 Ba–O (2.87 to 2.99 Å) and 4.7 Zr–O (2.10 Å) bonds per nm², for the two new faces together.", "The slab is bare and stoichiometric. A learned potential (PET-OMat) chose its cut and starting positions, from which r²SCAN relaxed it, with its middle held. A reconstruction may have been missed.", "The remaining notes are on the crystal's structure and ground state.", "The gap in r²SCAN is typically 20 to 30% too narrow, by our tests."], "values": {"surface_energy_J_per_m2": 1.08, "ionisation_energy_eV": 4.63, "electron_affinity_eV": 0.9, "ionisation_energy_hse06_eV": 5.26, "electron_affinity_hse06_eV": 0.58, "gap_at_face_eV": 3.02, "filled_surface_states_above_valence_top_eV": 0.7, "tensile_surface_stress_averaged_over_directions_N_per_m": 1.6, "outer_atoms_move_out_from_slab_middle_A": {"O": {"least": -0.31, "greatest": 0.01}, "Zr": -0.12, "Ba": -0.15}}, "structure": {"cell": {"a": 4.204, "c": 30.258}, "sites": [["Ba", "4e", 0, 0, 0.2963], ["Ba", "4e", 0, 0, 0.4311], ["Zr", "2a", 0, 0, 0], ["Zr", "4e", 0, 0, 0.1399], ["O", "4c", 0, 0.5, 0], ["O", "4e", 0, 0, 0.0695], ["O", "4e", 0, 0, 0.2089], ["O", "8g", 0, 0.5, 0.139]], "relaxed_in": "r²SCAN", "starting_structure": "a calculated one from the Alexandria database", "slab": {"atoms": 136, "thickness_A": 16.8, "surface_cell": {"a": 4.2, "b": 30.26, "gamma": 90.0}}}, "ground_state": {"method": "r²SCAN", "program": "dft", "energy_above_hull_meV_per_atom": 0, "magnetic_order": "none"}, "run_times": {"this_property": ["The learned potential PET-OMat, first guess at the structure, which DFT may not use (17 atoms): 12 s on 4 vCPUs (AMD EPYC).", "The learned potential PET-OMat, screening and relaxations of candidate slabs, 4 runs: from 40 s (at most 128 atoms, 1 face) to 4.7 min (at most 128 atoms, 13 faces) on 16 vCPUs, summing to 10 min.", "r²SCAN relaxation in a fixed cell (17 atoms, 16 k-points, cell with vacuum, 5 steps): 14 s on 4 vCPUs (Intel Xeon 6975P-C).", "r²SCAN relaxation in a fixed cell, 5 runs (cell with vacuum): from 12 s (34 atoms, 16 k-points, 2 steps) to 3.6 min (153 atoms, 4 k-points, 10 steps) on 16 vCPUs (AMD EPYC), summing to 7.5 min.", "r²SCAN single point, 6 runs: from 6 s (17 atoms, 9 k-points, cell with vacuum) to 31 s (17 atoms, 60 k-points) on 4 vCPUs, summing to 2.2 min.", "r²SCAN single point, 6 runs (cell with vacuum): from 21 s (85 atoms, 3 k-points) to 72 s (153 atoms, 5 k-points) on 16 vCPUs (AMD EPYC), summing to 4.2 min.", "r²SCAN single point with band energies, 3 runs (cell with vacuum): from 23 s (34 atoms, 25 k-points, bands at 23 k-points) to 3.3 min (153 atoms, 5 k-points, bands at 15 k-points) on 16 vCPUs (AMD EPYC), summing to 6.2 min.", "r²SCAN single point with band energies (17 atoms, 25 k-points, bands at 1 k-point): 7 s on 4 vCPUs (AMD EPYC).", "HSE06 single point with band energies (17 atoms, 25 k-points, bands at 3 k-points): 16 s on 16 vCPUs (AMD EPYC).", "HSE06 single point, 2 runs (cell with vacuum): 24 s (17 atoms, 9 k-points) and 41 min (85 atoms, 3 k-points) on 16 vCPUs (AMD EPYC).", "HSE06 single point (102 atoms, 3 k-points, cell with vacuum): 69 min on 32 vCPUs (Intel Xeon).", "Together these used 56 vCPU-hours.", "These runs were for 3 cuts of its faces together."]}}